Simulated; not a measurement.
{"material": "amorphous Ti₀.₆Zr₀.₄O₁.₂₂N₀.₅₂ on 4H-SiC", "family": "amorphous insulators on GaN and silicon carbide", "design": {"channel": "4H-SiC", "host": "Ti", "guest": "Zr", "share": 0.4, "nitrogen": 0.3}, "what": "one cell of amorphous Ti₀.₆Zr₀.₄O₁.₂₂N₀.₅₂", "formula": "Ti23Zr15N20O46", "method": "Quenched from the melt with the learned potential PET-MAD, which also gave the vibrations, and relaxed with its cell in r²SCAN (our DFT code). The gap with vibrations is from one snapshot, so its difference from the gap at rest is noisy. A gap is at Γ. It passes over one filled level for every 20 anions, and up to as many empty ones that are spread over fewer than ten atoms. The optical permittivity is from r²SCAN in VASP.", "check_against_measurements": {"summary": "Barriers for holes were compared with 18 photoemission values from three groups, mostly of simple oxides on GaN. A change of insulator within one group's values was 0.63 eV off, against 1.03 eV for predicting no change, but among the metal oxides alone it was hardly better than predicting no change. Barriers for electrons failed the same check (1.6 eV off, no better than no change), and oxynitrides, the interface's own dipole and the other properties are unchecked.", "properties": {"barrier for holes": {"bar": "missed, with an error in a change of 0.63 eV, where 0.5 was allowed and predicting no change gives 1.03", "least_change_taken_as_resolved": "0.65 eV"}}, "failed": {"barrier for electrons": "an error in a change of 1.63 eV, against a bar of 0.50 and 1.60 for predicting no change"}}, "known_limit": "Against 12 measured cases on GaN and SiC, ten of this method's conduction edges were within about 0.8 eV, as often high as low. MgO's was about 3 eV too low, and that of an oxide of Al and Ti 1.5 eV too high. So a change in the barrier for electrons between insulators was no better than predicting none.", "caveats": ["By our own rule, a cell is partly crystallised if its cations' strongest Bragg peak is over half a perfect crystal's. Glassy ones have 0.15 to 0.4 of it, and some lie between.", "The hybrid's gaps of these glasses can miss those of real films by about 2 eV either way. Silica's is 9.9 eV against a measured 8.9 (Afanas'ev and Stesmans, 2000), and MgO's barriers on GaN are 2.3 eV for holes and 0.1 for electrons, against a measured 1.2 and 2.8 (Supardan and colleagues, 2019)."], "quench_ps": 14.1, "partly_crystallised": false, "density_g_cm3": 4.592, "optical_permittivity_zz": 6.313, "gap_ev": {"r2scan": 2.391, "hse06": 3.351, "dielectric_dependent_pbe0": 3.347, "dielectric_dependent_pbe0_with_vibrations": 3.275}, "cations": {"Ti": {"anions_around": 5.609, "median_bond_angstrom": 1.981}, "Zr": {"anions_around": 6.333, "median_bond_angstrom": 2.142}}, "largest_force_left_ev_angstrom": 0.038, "structure_from_learned_potential": {"lattice_angstrom": [[10.796, 0.0, 0.0], [0.0, 10.796, 0.0], [0.0, 0.0, 10.796]], "sites_fractional": [["O", 0.4979, 0.9117, 0.3129], ["O", 0.6011, 0.1364, 0.9639], ["O", 0.2068, 0.0105, 0.7024], ["O", 0.6944, 0.4195, 0.0947], ["N", 0.4732, 0.5904, 0.9834], ["O", 0.0083, 0.6199, 0.4034], ["Zr", 0.4073, 0.721, 0.6671], ["Zr", 0.839, 0.5266, 0.3781], ["Ti", 0.5594, 0.3882, 0.5096], ["O", 0.3607, 0.055, 0.8858], ["Ti", 0.0523, 0.1619, 0.0907], ["O", 0.1437, 0.1564, 0.9567], ["N", 0.6109, 0.4262, 0.671], ["Zr", 0.8029, 0.4327, 0.7167], ["Zr", 0.2884, 0.6236, 0.9397], ["O", 0.2515, 0.427, 0.0035], ["Ti", 0.2995, 0.3724, 0.1553], ["O", 0.6729, 0.4392, 0.4059], ["N", 0.4575, 0.4335, 0.1925], ["O", 0.5807, 0.7057, 0.7675], ["Ti", 0.8661, 0.4039, 0.1233], ["Ti", 0.0601, 0.4289, 0.8754], ["Ti", 0.1499, 0.8477, 0.0944], ["O", 0.2238, 0.2925, 0.5323], ["N", 0.381, 0.5494, 0.753], ["N", 0.9651, 0.3222, 0.9991], ["Ti", 0.1135, 0.6087, 0.2554], ["O", 0.7254, 0.5449, 0.853], ["O", 0.0201, 0.7486, 0.6322], ["N", 0.0768, 0.8799, 0.9197], ["Ti", 0.4281, 0.8375, 0.1463], ["O", 0.5581, 0.2221, 0.5406], ["O", 0.0787, 0.9988, 0.1529], ["N", 0.1624, 0.511, 0.5835], ["Zr", 0.2265, 0.1868, 0.3803], ["N", 0.1922, 0.3669, 0.7811], ["Ti", 0.8801, 0.2004, 0.3803], ["N", 0.9364, 0.5473, 0.1832], ["O", 0.7155, 0.9162, 0.9214], ["Ti", 0.9457, 0.9402, 0.2767], ["N", 0.474, 0.6864, 0.2305], ["N", 0.5653, 0.0529, 0.7327], ["O", 0.8977, 0.7216, 0.9581], ["Zr", 0.5809, 0.2426, 0.7543], ["Ti", 0.3911, 0.058, 0.6849], ["Ti", 0.3051, 0.4085, 0.6544], ["Ti", 0.0132, 0.7028, 0.8067], ["N", 0.3815, 0.2347, 0.7138], ["O", 0.0197, 0.7869, 0.2074], ["O", 0.9531, 0.5407, 0.7723], ["Zr", 0.6133, 0.76, 0.3762], ["O", 0.6282, 0.1464, 0.2113], ["Ti", 0.5373, 0.5224, 0.8327], ["Zr", 0.0534, 0.0347, 0.5778], ["N", 0.464, 0.701, 0.4766], ["N", 0.7624, 0.271, 0.8108], ["O", 0.4224, 0.9972, 0.5267], ["O", 0.8832, 0.0769, 0.9894], ["O", 0.3127, 0.8247, 0.9975], ["O", 0.5425, 0.9314, 0.0727], ["O", 0.2555, 0.7924, 0.5698], ["O", 0.1, 0.5877, 0.9207], ["Zr", 0.7191, 0.0228, 0.0961], ["Ti", 0.2372, 0.9076, 0.8415], ["O", 0.9782, 0.3157, 0.7388], ["N", 0.9302, 0.046, 0.7398], ["O", 0.503, 0.3501, 0.9024], ["Zr", 0.5645, 0.0801, 0.4104], ["O", 0.2237, 0.7369, 0.7927], ["Ti", 0.9041, 0.1977, 0.8491], ["Zr", 0.3073, 0.2464, 0.8944], ["O", 0.1557, 0.2413, 0.2087], ["Zr", 0.5544, 0.2797, 0.0945], ["O", 0.1927, 0.0124, 0.4332], ["O", 0.4021, 0.1726, 0.3461], ["O", 0.2815, 0.8951, 0.2167], ["O", 0.8977, 0.426, 0.5395], ["Zr", 0.8418, 0.7131, 0.1347], ["O", 0.7688, 0.6793, 0.4874], ["N", 0.8438, 0.7973, 0.7595], ["Ti", 0.902, 0.9343, 0.8667], ["N", 0.9458, 0.9339, 0.4528], ["Zr", 0.8274, 0.8323, 0.5693], ["O", 0.3732, 0.2297, 0.0806], ["O", 0.1943, 0.6706, 0.1135], ["O", 0.6773, 0.6973, 0.0409], ["O", 0.2168, 0.4714, 0.2783], ["O", 0.4039, 0.4566, 0.4828], ["Ti", 0.7226, 0.7207, 0.8695], ["Ti", 0.3767, 0.5839, 0.3546], ["Zr", 0.3243, 0.8685, 0.4096], ["Ti", 0.5674, 0.571, 0.1279], ["O", 0.9045, 0.1131, 0.2333], ["Ti", 0.1311, 0.6651, 0.5241], ["O", 0.7143, 0.6314, 0.2626], ["O", 0.7452, 0.1376, 0.4374], ["N", 0.792, 0.8874, 0.2142], ["O", 0.4127, 0.8796, 0.769], ["O", 0.6696, 0.9051, 0.4892], ["Ti", 0.0625, 0.3598, 0.5878], ["O", 0.868, 0.347, 0.2869], ["Ti", 0.5392, 0.9855, 0.8821], ["N", 0.2351, 0.6892, 0.3648], ["N", 0.0205, 0.2001, 0.4888]]}, "structure_after_r2scan": {"lattice_angstrom": [[10.811, 0.067, -0.204], [0.067, 10.858, 0.05], [-0.204, 0.05, 10.74]], "sites_fractional": [["O", 0.4961, 0.9129, 0.3141], ["O", 0.6044, 0.1373, 0.9659], ["O", 0.2083, 0.0086, 0.7025], ["O", 0.6935, 0.4154, 0.0974], ["N", 0.4745, 0.5842, 0.982], ["O", 0.0061, 0.6239, 0.3998], ["Zr", 0.4061, 0.7234, 0.6702], ["Zr", 0.839, 0.526, 0.3795], ["Ti", 0.559, 0.3865, 0.5102], ["O", 0.3624, 0.0559, 0.8857], ["Ti", 0.0544, 0.1615, 0.0846], ["O", 0.1426, 0.1571, 0.951], ["N", 0.6069, 0.4235, 0.6735], ["Zr", 0.8021, 0.4303, 0.7154], ["Zr", 0.2899, 0.6298, 0.9475], ["O", 0.2473, 0.4239, 0.998], ["Ti", 0.3004, 0.3716, 0.1537], ["O", 0.6744, 0.443, 0.4142], ["N", 0.4583, 0.4333, 0.1918], ["O", 0.5792, 0.7004, 0.7671], ["Ti", 0.8666, 0.4014, 0.124], ["Ti", 0.0663, 0.4265, 0.8776], ["Ti", 0.1476, 0.8486, 0.0957], ["O", 0.2203, 0.3048, 0.5227], ["N", 0.3814, 0.5479, 0.7475], ["N", 0.967, 0.322, 0.0014], ["Ti", 0.111, 0.6088, 0.2521], ["O", 0.7268, 0.5398, 0.8524], ["O", 0.0184, 0.7464, 0.6339], ["N", 0.0794, 0.8765, 0.9198], ["Ti", 0.4313, 0.8463, 0.1518], ["O", 0.5581, 0.2206, 0.5429], ["O", 0.0746, 0.9992, 0.1513], ["N", 0.1604, 0.5157, 0.5843], ["Zr", 0.2265, 0.1896, 0.3804], ["N", 0.1877, 0.3639, 0.7705], ["Ti", 0.8789, 0.1962, 0.3786], ["N", 0.9348, 0.5449, 0.1819], ["O", 0.7171, 0.9169, 0.9215], ["Ti", 0.9478, 0.9391, 0.2754], ["N", 0.4717, 0.6882, 0.2289], ["N", 0.5653, 0.0527, 0.7356], ["O", 0.898, 0.7162, 0.9592], ["Zr", 0.5807, 0.2408, 0.7587], ["Ti", 0.3915, 0.0578, 0.6854], ["Ti", 0.3049, 0.4149, 0.6481], ["Ti", 0.0084, 0.6984, 0.8045], ["N", 0.3784, 0.2328, 0.7109], ["O", 0.0207, 0.7864, 0.2054], ["O", 0.9504, 0.5381, 0.7748], ["Zr", 0.6123, 0.7588, 0.3795], ["O", 0.6268, 0.144, 0.2144], ["Ti", 0.5362, 0.5193, 0.8314], ["Zr", 0.0541, 0.0352, 0.5785], ["N", 0.4627, 0.7051, 0.4773], ["N", 0.7635, 0.2672, 0.8074], ["O", 0.4238, 0.9959, 0.5278], ["O", 0.8858, 0.0761, 0.9863], ["O", 0.3147, 0.8273, 0.0042], ["O", 0.5473, 0.931, 0.074], ["O", 0.2521, 0.7952, 0.568], ["O", 0.1068, 0.5876, 0.9121], ["Zr", 0.7241, 0.0274, 0.0983], ["Ti", 0.2418, 0.9096, 0.8455], ["O", 0.9758, 0.3154, 0.7429], ["N", 0.93, 0.0418, 0.7385], ["O", 0.5008, 0.3475, 0.9014], ["Zr", 0.5662, 0.0809, 0.413], ["O", 0.236, 0.7407, 0.7945], ["Ti", 0.907, 0.1933, 0.8454], ["Zr", 0.3073, 0.246, 0.8903], ["O", 0.1568, 0.2404, 0.2056], ["Zr", 0.5546, 0.2777, 0.0943], ["O", 0.1916, 0.0168, 0.4332], ["O", 0.4002, 0.1738, 0.3468], ["O", 0.2791, 0.8957, 0.2189], ["O", 0.9024, 0.4319, 0.5444], ["Zr", 0.8387, 0.7128, 0.1335], ["O", 0.7699, 0.6819, 0.4893], ["N", 0.8414, 0.796, 0.7593], ["Ti", 0.9009, 0.9325, 0.8661], ["N", 0.947, 0.9369, 0.4519], ["Zr", 0.83, 0.835, 0.5689], ["O", 0.3736, 0.2301, 0.0803], ["O", 0.1899, 0.6708, 0.1103], ["O", 0.676, 0.6944, 0.0356], ["O", 0.2166, 0.4729, 0.271], ["O", 0.4041, 0.4599, 0.4831], ["Ti", 0.7246, 0.7131, 0.8691], ["Ti", 0.3749, 0.5896, 0.3563], ["Zr", 0.3223, 0.873, 0.4104], ["Ti", 0.5648, 0.5683, 0.1325], ["O", 0.8946, 0.1093, 0.2296], ["Ti", 0.129, 0.6681, 0.5227], ["O", 0.7132, 0.6327, 0.2623], ["O", 0.7454, 0.1423, 0.4413], ["N", 0.7939, 0.8854, 0.2134], ["O", 0.4171, 0.8802, 0.7765], ["O", 0.6706, 0.9083, 0.487], ["Ti", 0.0637, 0.3592, 0.5943], ["O", 0.8683, 0.3474, 0.2919], ["Ti", 0.5435, 0.9795, 0.8831], ["N", 0.2329, 0.6895, 0.3645], ["N", 0.0183, 0.2023, 0.4954]]}, "run_times": ["r²SCAN and HSE06 on the channel's crystal in our DFT code (8 atoms): 8 s on 16 vCPUs (Intel Xeon).", "melt, quench and vibrations of the glass with PET-MAD, 6 runs (104 atoms): 2,032 to 2,480 s each on 4 vCPUs (AMD EPYC).", "r²SCAN relaxation of the glass in our DFT code, 6 runs (104 atoms): 217 to 695 s each on 16 vCPUs (Intel Xeon).", "levels of the glass in our DFT code, once with HSE06 and twice with dielectric-dependent PBE0, 6 runs (104 atoms): 443 to 701 s each on 16 vCPUs (Intel Xeon).", "melt and quench of the insulator on the channel with PET-MAD, 10 runs (280 atoms): 1,261 to 2,161 s each on 16 vCPUs (AMD EPYC).", "r²SCAN relaxation of the stack in our DFT code, 10 runs (376 atoms): 255 to 685 s each on 16 vCPUs (Intel Xeon)."]}